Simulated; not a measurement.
{"formula": "HgSb4S8", "space_group": "C2/m", "property": "relaxed structure and ground state", "method": {"name": "PBEsol", "program": "dft", "in_general": "The crystal is relaxed with density functional theory in a plane-wave PAW code, using PBEsol, a GGA functional, with spin. DFT starts from a learned potential's guess (PET-MAD or PET-OMat) where that lies near the starting structure, and from the starting structure too where the guess goes far. A few collinear magnetic orders are tried wherever a moment survives, and the relaxation keeps the starting symmetry unless such an order lowers it. All this is at 0 K, for perfectly ordered crystals, without zero-point energy, spin–orbit coupling, a Hubbard U or long-range dispersion forces."}, "values": {"volume_Å3_per_atom": 23.14, "density_g_per_cm3": 5.21, "formation_energy_eV_per_atom": -0.268, "band_gap_eV": 0.86, "least_direct_gap_eV": 1.17, "magnetic_order": "none"}, "structure": {"cell": {"a": 15.045, "b": 3.887, "c": 11.38, "beta": 115.3}, "sites": [["Hg", "2a", 0, 0, 0], ["Sb", "4i", 0.3344, 0, 0.1543], ["Sb", "4i", 0.3717, 0, 0.5772], ["S", "4i", 0.0255, 0, 0.8104], ["S", "4i", 0.0757, 0, 0.5552], ["S", "4i", 0.2255, 0, 0.3614], ["S", "4i", 0.3061, 0, 0.9216]], "relaxed_in": "PBEsol", "starting_structure": "a measured one from the Crystallography Open Database", "before_relaxation": {"space_group": "C2/c", "cell": {"a": 21.426, "b": 3.995, "c": 30.154, "beta": 104.26}, "sites": [["Hg", "4a", 0, 0, 0], ["Hg", "4e", 0, 0.4966, 0.25], ["Sb", "8f", 0.0747, 0.062, 0.8695], ["Sb", "8f", 0.0751, 0.4411, 0.1194], ["Sb", "8f", 0.2133, 0.435, 0.0423], ["Sb", "8f", 0.2137, 0.1015, 0.7917], ["S", "8f", 0.0394, 0.0128, 0.6727], ["S", "8f", 0.0387, 0.4879, 0.4226], ["S", "8f", 0.0936, 0.0013, 0.5595], ["S", "8f", 0.0937, 0.4915, 0.3101], ["S", "8f", 0.1814, 0.4673, 0.2278], ["S", "8f", 0.1817, 0.0138, 0.978], ["S", "8f", 0.2224, 0.0226, 0.6487], ["S", "8f", 0.2219, 0.4866, 0.8986]]}}, "measured": ["The calculation began from the structure of COD 9017849 (Borisov et al., Crystallography Reports 55, 224, 2010)."], "notes_on_the_results": {"notes": ["Relaxed HgSb₄S₈: space group C2/m, 13 atoms in the primitive cell, 23.14 Å³ per atom, 5.21 g/cm³", "The crystal began in space group C2/c with 52 atoms in the primitive cell, and ended within 0.03 Å of this higher symmetry.", "Neighbours: Hg has 2 S at 2.35 Å (180° apart) [4 more S at 3.29 Å]. Sb1 has 5 S (1 at 2.50, 2 at 2.73 and 2 at 2.77 Å). Sb2 has 7 S (5 at 2.50 to 2.77 and 2 at 3.31 Å) [2 more S at 3.73 Å]. S1 has 1 Hg at 2.35 Å and 4 Sb (2 at 2.77 and 2 at 3.31 Å). S2 has 1 S at 2.08 Å and 2 Sb at 2.77 Å. S3 and S4 have 3 Sb at 2.50 to 2.73 Å. The shortest Sb–Sb distance is 3.84 Å and Hg–Hg 3.89 Å.", "The strongest bonds, judged by their lengths, form layers, and the shortest contact between those is S–S at 3.30 Å.", "DFT ends in this structure both from the starting structure and from a learned potential's guess.", "Formation energy: −0.268 eV per atom, from solid Hg (space group R-3m), rhombohedral Sb (space group R-3m) and orthorhombic S₈ (space group Fddd).", "Magnetism: no moments survive from a start with parallel spins.", "Band gap (PBEsol): 0.86 eV, indirect, from a point near k = (0.98, 0.22, −0.5) to a point near k = (0.7, 0, −0.12). The least direct gap is 1.17 eV, at a point near k = (0.44, 0, −0.16). Here k is in the reciprocal axes of the conventional cell."]}, "run_times": {"this_calculation": ["The learned potential PET-MAD, first guess at the structure, which DFT may not use (52 atoms): 16 s on 4 vCPUs (Intel Xeon).", "PBEsol single point, 4 runs (52 atoms): from 18 s (12 k-points, spin-polarised) to 30 s (80 k-points) on 16 vCPUs, summing to 1.7 min.", "PBEsol single point, 2 runs (13 atoms): 9 s (36 k-points, spin-polarised) and 19 s (160 k-points) on 4 vCPUs (Intel Xeon).", "PBEsol relaxation, 7 runs: from 6 s (13 atoms, 81 k-points, 5 steps) to 40 s (52 atoms, 12 k-points, 7 steps) on 16 vCPUs, summing to 2.7 min.", "PBEsol single point with band energies (13 atoms, 96 k-points, bands at 132 k-points): 8 s on 16 vCPUs (AMD EPYC).", "PBEsol single point with band energies, 3 runs (13 atoms, 96 k-points): from 10 s (bands at 10 k-points) to 25 s (bands at 64 k-points) on 4 vCPUs (Intel Xeon), summing to 51 s.", "Together these used 79 vCPU-minutes."]}}